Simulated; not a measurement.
{"formula": "Ba3Pd2Ag2Zn4", "space_group": "P-3m1", "property": "relaxed structure and formation energy", "method": {"name": "r²SCAN", "program": "dft", "known_error": "On alloys and other crystals with few anions or none in our tests, it missed measured formation enthalpies by 0.05 eV per atom and volumes by 1.5% on average. Its competing phases and elements may have used any of our builds. Put on one zero, their energies agreed within 0.13 meV per atom in nine of ten, but about one magnetic run in fifty ended in another state."}, "notes": ["A learned potential took the relaxation's first steps, and DFT finished it. No distortion of lower symmetry was looked for, except any that an order of spins or orbitals brings, so the crystal may be unstable against one.", "The hull is built from a list of measured and predicted phases of these elements, in the same method. Most of those were relaxed by a learned potential and then loosely by DFT, which in a few left the potential's cell as it was.", "In our tests the cohesive energies of 22 transition metals missed by 0.4 eV per atom on average, and a compound carries its elements' errors in proportion.", "The states at the Fermi level are averaged over about 0.1 eV.", "A label such as Ba1 counts that element's sites, in the structure's order.", "The formation energy is relative to bcc Ba, fcc Pd (ferromagnetic in r²SCAN, unlike the real metal; the moments lower that metal by about 10 meV per Pd atom), fcc Ag and hcp Zn.", "Our list of phases has no other structure of this formula, so none was compared."], "structure": {"cell": {"a": 4.516, "c": 16.474}, "sites": [["Ba", "1a", 0, 0, 0], ["Ba", "2c", 0, 0, 0.2763], ["Pd", "2d", "1/3", "2/3", 0.1368], ["Ag", "2d", "1/3", "2/3", 0.583], ["Zn", "2d", "1/3", "2/3", 0.4245], ["Zn", "2d", "1/3", "2/3", 0.8616]], "relaxed_in": "r²SCAN", "before_relaxation": {"source": "a calculated one from the Alexandria database", "space_group": "P-3m1", "cell": {"a": 4.593, "c": 16.398}, "sites": [["Ba", "1a", 0, 0, 0], ["Ba", "2c", 0, 0, 0.2755], ["Pd", "2d", "1/3", "2/3", 0.1369], ["Ag", "2d", "1/3", "2/3", 0.585], ["Zn", "2d", "1/3", "2/3", 0.4222], ["Zn", "2d", "1/3", "2/3", 0.8622]]}}, "values": {"formation_energy_eV_per_atom": -0.305, "energy_above_hull_meV_per_atom": 116, "cohesive_energy_eV_per_atom": 2.66, "band_gap_eV": 0.0, "states_at_fermi_level_per_eV_per_atom": 0.34, "unenhanced_sommerfeld_coefficient_mJ_per_K2_per_mol_of_atoms": 0.81, "density_g_per_cm3": 6.29, "volume_Å3_per_atom": 26.45, "magnetic_order": "none", "dimensions_of_bonding": 3, "is_polar": false, "nearest_neighbours_Å": {"Ag–Zn": 2.61, "Pd–Zn": 2.61, "Ba–Pd": 3.45, "Ba–Zn": 3.46}, "neighbours": {"Ba1": "6 Pd at 3.45 Å and 6 Zn at 3.46 Å", "Ba2": "6 Zn (3 at 3.46 and 3 at 3.57 Å), 3 Pd at 3.48 Å and 3 Ag at 3.49 Å", "Pd": "3 Zn at 2.61 Å and 6 Ba (3 at 3.45 and 3 at 3.48 Å)", "Ag": "4 Zn at 2.61 Å and 3 Ba at 3.49 Å", "Zn1": "4 Ag at 2.61 Å and 3 Ba at 3.57 Å", "Zn2": "3 Pd at 2.61 Å and 6 Ba at 3.46 Å"}, "shortest_distances_of_other_pairs_Å": {"Zn–Zn": 3.6, "Ag–Ag": 3.78}, "lowest_mixture_of_other_formulas": [{"formula": "BaPdZn2", "space_group": "Cmcm", "share_of_atoms": 0.727, "formation_energy_eV_per_atom": -0.471, "structure_is_from": "OQMD"}, {"formula": "BaAg2", "space_group": "P6/mmm", "share_of_atoms": 0.273, "formation_energy_eV_per_atom": -0.291, "structure_is_from": "the Materials Project"}], "energy_above_that_mixture_meV_per_atom": 116}, "notes_on_the_results": {"notes": ["The BaAg₂ in the mixture lies 7 meV per atom below a measured form, which is in space group Imma (COD 2009180).", "No lower state came from starting with parallel spins."]}, "run_times": {"relaxation_and_ground_state": ["The learned potential PET-MAD, first guess at the structure, which DFT may not use (11 atoms): 20 s on 4 vCPUs (AMD EPYC).", "r²SCAN single point, 5 runs (11 atoms): from 15 s (144 k-points, light settings) to 33 s (144 k-points, spin-polarised, light settings) on 4 vCPUs (Intel Xeon), summing to 2.1 min.", "r²SCAN relaxation (11 atoms, 225 k-points, 4 steps): 12 s on 16 vCPUs (Intel Xeon).", "r²SCAN single point with band energies (11 atoms, 225 k-points, bands at 111 k-points): 18 s on 16 vCPUs (Intel Xeon).", "Together these used 18 vCPU-minutes."]}}